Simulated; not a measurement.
{"formula": "Ag2PSe3", "space_group": "P2_12_12_1", "property": "point defect", "of": {"defect": "Br on Se's site", "site": ["Se", "4a", 0.2364, 0.1962, 0.7867]}, "method": {"name": "HSE06 supercell at one k-point, with the atoms held where r²SCAN left them after a search in PBEsol, and corrected for its size", "program": "VASP 6.6.1, with our DFT code for the band gap and the permittivities, and pydefect 0.10.1 for the correction", "known_error": "Twenty donors' levels were 0.13 eV from measured ones on average, but the eight deeper than 0.1 eV were 0.3 off and the worst 1.2."}, "notes": ["Charges from +1 to −1 were calculated, in a supercell of 96 atoms whose images lie 13.2 Å apart. There, at one mean-value k-point, away from Γ, VASP relaxed 13 defect structures with PBEsol, and then, with r²SCAN, the best at each charge that the defect held. A relaxation stops, often at its first step in the second functional, once it is predicted to gain under 4 meV more in the first or 8 meV in the second, and that gain is counted. One that runs out of steps may have up to 50 meV left. The size correction (after Kumagai and Oba) uses a static permittivity taken as 11.4 to 14.2 by axis. In our DFT code's perturbation theory with r²SCAN a polar vibration is too near zero in frequency to fix the permittivity, and that vibration is taken as real and very soft. Of three sites it is on the one that is lowest at a charge of +1, by 0.02 and 0.05 eV in PBEsol. Its other charges were started only there, and on another site its levels may differ. Of the six sites that Se has, only three were calculated.", "Only the nearest neighbours are listed, so longer bonds may be left out.", "The remaining notes are on the crystal's structure and ground state.", "r²SCAN puts Cu's and Ag's filled d levels too high, so such a compound's gap is typically 0.6 to 1.1 eV too narrow, and can close."], "caution": "Some of these results are doubtful; see the notes after them.", "structure": {"cell": {"a": 6.583, "b": 11.653, "c": 14.475}, "sites": [["Ag", "4a", 0.0325, 0.1966, 0.1094], ["Ag", "4a", 0.081, 0.3834, 0.6256], ["Ag", "4a", 0.0884, 0.6391, 0.6122], ["Ag", "4a", 0.2279, 0.2883, 0.3715], ["P", "4a", 0.07, 0.0049, 0.4558], ["P", "4a", 0.1112, 0.9707, 0.2991], ["Se", "4a", 0.0831, 0.6753, 0.0367], ["Se", "4a", 0.1103, 0.363, 0.9859], ["Se", "4a", 0.1288, 0.9868, 0.0187], ["Se", "4a", 0.1937, 0.4725, 0.2616], ["Se", "4a", 0.2051, 0.8831, 0.745], ["Se", "4a", 0.2364, 0.1962, 0.7867]], "relaxed_in": "r²SCAN", "starting_structure": "a measured one from the Crystallography Open Database"}, "values": {"host_band_gap_eV": 1.87, "stable_charges": null, "transition_levels": [{"charges": "+1/-1", "above_valence_band_eV": null, "below_conduction_band_eV": null}]}, "ground_state": {"method": "r²SCAN", "program": "our DFT code", "energy_above_hull_meV_per_atom": 0, "magnetic_order": "none"}, "notes_on_the_results": {"notes": ["VASP then ran HSE06 on two of the defect's structures and on the perfect cell, with the atoms held. Those are the states that were stable in r²SCAN or might become so, and the hybrid hasn't tested any other charge. The valence-band top is the perfect cell's highest level, moved by r²SCAN's step from its k-point to the true top, and the gap of 1.9 eV is HSE06's by our DFT code.", "As the Fermi level rises through the gap, the defect's charge seems to go from +1 to −1. (+1/−1) isn't settled: at a charge of 0, the search for a trapped hole found only one that has at most a quarter of its orbital on any one atom, and whose depth this method can't give. Such a carrier can still be a small polaron that one atom shares with its neighbours. By r²SCAN or r²SCAN+rVV10, with the self-interaction taken out, most that we examined had over two thirds of their orbital on seven atoms. Whatever that state's energy, the charges +1 and −1 cross 0.78 eV above the valence-band top and 1.09 eV below the conduction-band bottom, so the acceptor level is at least that deep. The charge of +1 may not be stable at all, since the state at a charge of 0 may lie lower.", "Counting from the valence-band top, the study from r²SCAN's energies, in the same gap, has (+1/−1) unsettled at 0.77 eV.", "At a charge of +1, it has 1 P at 2.29 Å, where Se had 1 P at 2.20 Å and 1 Ag at 2.68 Å (of which 1 Ag is now 3.00 Å away). At a charge of −1, it has 3 Ag at 2.70 to 2.99 Å, 1 P at 3.07 Å and 2 Se at 3.11 to 3.26 Å, where Se had 1 P at 2.20 Å and 2 Ag at 2.68 to 2.76 Å, and lies 0.7 Å off the site."]}, "run_times": {"this_property": ["Our DFT code, r²SCAN single point (48 atoms, 8 k-points): 75 s on 4 vCPUs (AMD EPYC).", "Our DFT code, HSE06 single point with band energies (48 atoms, 4 k-points, bands at 3 k-points): 8.9 min on 32 vCPUs (Intel Xeon).", "Our DFT code, r²SCAN single point with band energies (48 atoms, 30 k-points, bands at 4 k-points): 68 s on 16 vCPUs (AMD EPYC).", "Our DFT code, r²SCAN DFPT Γ-point phonons, permittivity and Born charges with their ground state (48 atoms, 24 k-points, further k-points of its own for the field's response): 25 min on 16 vCPUs (AMD EPYC).", "pydefect, finite-size charge corrections, 30 runs: 2 to 5 s each on 4 vCPUs, summing to 76 s.", "Its runs, timed or not, include those on the perfect crystal, and the semilocal search for the defect's structures."]}}